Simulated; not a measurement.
{"formula": "CrPt6Sn", "space_group": "P4/mmm", "property": "orbital make-up of the electronic states", "method": {"name": "r²SCAN, with Löwdin's projections of the states", "program": "our DFT code", "known_error": "In our tests on 61 crystals, our DFT code and VASP agreed within 0.05 eV on a centre and 1 point on a share nine times in ten, but another choice of orbitals often changes a share by 10 to 60% of itself, and typically moves a centre by 0.1 eV, or by 0.3 for an early metal's d and 0.7 for a metal's p."}, "notes": ["Our DFT code projects the states on free atoms' orbitals, made orthogonal by Löwdin's method, and our own script averages over energy, so counts and shares are approximate.", "A shell's centre is the mean energy of the middle 80% of its filled states, over all its element's atoms, and its marks are the means around their 10% and 90% points. Its count includes its share of the bonds, so a formally empty shell has one too.", "Energies are from the Fermi level, and states are counted down to −12 eV, or −17 for Cr 3d, Sn 5s and Sn 5p. A shell may have gaps between its marks, so its centre is a mean and needn't be a level. Weight in a distant band can pull a mark far out, and the centre too.", "Densities of states are of both spins, and are converged to about 5%, except beside narrow peaks and in dips. Those at the Fermi level are averaged over about 0.1 eV, so beside a steep edge they take in its tail.", "The rest of the states lies in shells that aren't named, such as most elements' outer s, or in no orbital, as between the atoms. Most metals' empty p shells aren't projected on, so their neighbours' counts and shares take in part of that weight.", "These states are calculated without spin–orbit coupling, which would split Pt 5d and Sn 5p.", "The remaining notes are on the crystal's structure and ground state.", "r²SCAN puts the magnetic metals Cr, Fe and Co too low in energy beside many of their compounds, so one that has been made can seem unstable, most of all where that element is among its competing phases.", "r²SCAN can give a metal moments that are too large, or that the real one lacks, and can choose the wrong order."], "values": {"filled_shells": {"Cr 3d": {"electrons_per_atom": 4.9, "centre_eV": -2.0, "lower_mark_eV": -5.1, "upper_mark_eV": -0.2}, "Pt 5d": {"electrons_per_atom": 9.0, "centre_eV": -3.5, "lower_mark_eV": -5.9, "upper_mark_eV": -1.1}, "Sn 5s": {"electrons_per_atom": 1.4, "centre_eV": -8.34, "lower_mark_eV": -10.9, "upper_mark_eV": -1.5}, "Sn 5p": {"electrons_per_atom": 2.5, "centre_eV": -5.27, "lower_mark_eV": -7.8, "upper_mark_eV": -1.6}}, "states_at_the_fermi_level_per_eV_per_atom": 1.06, "mean_states_per_eV_per_atom_in_ranges_from_the_fermi_level": {"−1.5 to 0 eV": 0.92, "−0.3 to 0 eV": 1.16, "0 to 0.3 eV": 0.75, "0 to 1.5 eV": 0.41}, "shares_at_the_fermi_level_percent": {"Pt 5d": 65, "Cr 3d": 28, "Sn 5p": 2, "Sn 5s": 1, "the rest": 5}, "states_at_the_fermi_level_per_eV_per_atom_of_its_element": {"Cr 3d": 2.36, "Pt 5d": 0.92, "Sn 5s": 0.05, "Sn 5p": 0.14}}, "structure": {"cell": {"a": 3.962, "c": 7.94}, "sites": [["Cr", "1a", 0, 0, 0], ["Pt", "1c", 0.5, 0.5, 0], ["Pt", "1d", 0.5, 0.5, 0.5], ["Pt", "4i", 0, 0.5, 0.2412], ["Sn", "1b", 0, 0, 0.5]], "relaxed_in": "r²SCAN", "starting_structure": "a calculated one from the Alexandria database"}, "ground_state": {"method": "r²SCAN", "program": "our DFT code", "energy_above_hull_meV_per_atom": 22, "magnetic_order": "ferromagnetic"}, "notes_on_the_results": {"notes": ["Within 1.5 eV of the Fermi level the density of states, per eV and atom and averaged over about 0.1 eV, is highest (1.19) at −0.10 eV. Within 1.5 eV of the Fermi level it is lowest (0.19) at +0.90 eV."]}, "run_times": {"this_property": ["Our DFT code, r²SCAN single point with density of states, 2 runs (8 atoms, 2,601-point k-mesh for the density of states, spin-polarised): 30 s (405 k-points) and 56 s (1,372 k-points) on 16 vCPUs (AMD EPYC)."]}}